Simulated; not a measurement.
{"formula": "Co4AlGe", "space_group": "Pmc2_1", "property": "orbital make-up of the electronic states", "method": {"name": "r²SCAN, with Löwdin's projections of the states", "program": "our DFT code", "known_error": "In our tests on 61 crystals, our DFT code and VASP agreed within 0.05 eV on a centre and 1 point on a share nine times in ten, but another choice of orbitals often changes a share by 10 to 60% of itself, and typically moves a centre by 0.1 eV, or by 0.3 for an early metal's d and 0.7 for a metal's p."}, "notes": ["Our DFT code projects the states on free atoms' orbitals, made orthogonal by Löwdin's method, and our own script averages over energy, so counts and shares are approximate.", "A shell's centre is the mean energy of the middle 80% of its filled states, over all its element's atoms, and its marks are the means around their 10% and 90% points. Its count includes its share of the bonds, so a formally empty shell has one too.", "Energies are from the Fermi level, and states are counted down to −12 eV, or −17 for Al 3p, Ge 4s and Ge 4p. A shell may have gaps between its marks, so its centre is a mean and needn't be a level. Weight in a distant band can pull a mark far out, and the centre too.", "Densities of states are of both spins, and are converged to about 5%, except beside narrow peaks and in dips. Those at the Fermi level are averaged over about 0.1 eV, so beside a steep edge they take in its tail.", "The rest of the states lies in shells that aren't named, such as most elements' outer s, or in no orbital, as between the atoms. Most metals' empty p shells aren't projected on, so their neighbours' counts and shares take in part of that weight.", "The remaining notes are on the crystal's structure and ground state.", "r²SCAN puts the magnetic metals Cr, Fe and Co too low in energy beside many of their compounds, so one that has been made can seem unstable, most of all where that element is among its competing phases.", "r²SCAN can give a metal moments that are too large, or that the real one lacks, and can choose the wrong order."], "values": {"filled_shells": {"Co 3d": {"electrons_per_atom": 7.9, "centre_eV": -2.29, "lower_mark_eV": -4.4, "upper_mark_eV": -0.6}, "Al 3p": {"electrons_per_atom": 2.5, "centre_eV": -4.21, "lower_mark_eV": -8.5, "upper_mark_eV": -1.4}, "Ge 4s": {"electrons_per_atom": 1.4, "centre_eV": -10.06, "lower_mark_eV": -11.8, "upper_mark_eV": -4.8}, "Ge 4p": {"electrons_per_atom": 3.1, "centre_eV": -4.84, "lower_mark_eV": -7.5, "upper_mark_eV": -1.8}}, "states_at_the_fermi_level_per_eV_per_atom": 0.56, "mean_states_per_eV_per_atom_in_ranges_from_the_fermi_level": {"−1.5 to 0 eV": 1.14, "−0.3 to 0 eV": 0.69, "0 to 0.3 eV": 0.61, "0 to 1.5 eV": 0.65}, "shares_at_the_fermi_level_percent": {"Co 3d": 83, "Ge 4p": 5, "Al 3p": 5, "Ge 4s": 1, "the rest": 6}, "states_at_the_fermi_level_per_eV_per_atom_of_its_element": {"Co 3d": 0.69, "Al 3p": 0.17, "Ge 4s": 0.027, "Ge 4p": 0.18}}, "structure": {"cell": {"a": 3.866, "b": 7.274, "c": 4.903}, "sites": [["Co", "2a", 0, 0.0162, 0], ["Co", "2a", 0, 0.3134, 0.383], ["Co", "2b", 0.5, 0.162, 0.718], ["Co", "2b", 0.5, 0.5004, 0.5938], ["Al", "2a", 0, 0.356, 0.8653], ["Ge", "2b", 0.5, 0.1759, 0.2238]], "relaxed_in": "r²SCAN", "starting_structure": "a guess, made by putting other elements into another crystal's structure, and relaxing or resizing it with learned potentials"}, "ground_state": {"method": "r²SCAN", "program": "our DFT code", "energy_above_hull_meV_per_atom": 121, "magnetic_order": "ferromagnetic"}, "notes_on_the_results": {"notes": ["Within 1.5 eV of the Fermi level the density of states, per eV and atom and averaged over about 0.1 eV, is highest (1.77) at the lower end of that range. Within 1.5 eV of the Fermi level it is lowest (0.44) at the upper end of that range."]}, "run_times": {"this_property": ["Our DFT code, r²SCAN single point with density of states (12 atoms, 315 k-points, 2,142-point k-mesh for the density of states, spin-polarised): 2.3 min on 16 vCPUs (AMD EPYC)."]}}